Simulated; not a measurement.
{"property": "capture of carriers at a defect's level", "host": "β-Ga₂O₃", "formula": "Ga2O3", "space_group": "C2/m", "defect": "Sn on a site of Ga next to Zn on a site of Ga", "symbol": "Sn_Ga–Zn_Ga", "level": "(+2/+1)", "lies_on": "site 1 of Ga's 2 kinds (4 O at a mean 1.84 Å in the crystal) and site 2 of Ga's 2 kinds (6 O at a mean 2.00 Å in the crystal)", "series": ["Capture at the levels of Sn_Ga–Zn_Ga in β-Ga₂O₃", "Capture at the (+2/+1) level of Sn_Ga in β-Ga₂O₃, alone and with a neighbouring defect", "Capture at the (+2/+1) level of Zn_Ga in β-Ga₂O₃, alone and with a neighbouring defect"], "method": "Every value is calculated by DFT, and not measured, in our plane-wave PAW DFT code. Each is under its method's name: the screened hybrid HSE06; DD-r²SCAN, which is r²SCAN with a share of 1/ε∞ = 0.265 of unscreened exact exchange; the middle-range hybrid HISS; or plain r²SCAN, whose gap is too narrow. The cell has 170 sites, on r²SCAN's lattice, with one mean-value k-point and smooth cutoffs centred on 510 eV (HSE06 and HISS) and 540 eV (DD-r²SCAN and r²SCAN). Each charge's start came from a search of many sites, shapes and spins in r²SCAN and HSE06, on an earlier build. HSE06 relaxed those starts. To find two states that a downhill path joins, one charge's structure is then given the other charge and relaxed. Each method relaxed both states at those spins, and followed each along the line through the minima, with closed shells kept unpolarised. Lower electronic states were searched for at both minima's structures, and not at the other points. The points take a looser SCF tolerance than the default, which moved a test's energy by under 0.2 meV. Where the carrier leaves its orbital on the defect, the difference of the two curves is extended as a straight line. Levels have Kumagai and Oba's correction (Phys. Rev. B 89, 195205), and count from that method's own band edges. The ions beyond the cell are added, as a second vibration that a point charge displaces, to the relaxation energies, Huang–Rhys factors, light, barriers and cross-sections. Cross-sections follow Alkauskas, Yan and Van de Walle (Phys. Rev. B 90, 075202), on each method's anharmonic curves. All take HSE06's electron–phonon coupling with the bands within 26 meV of the edge, uncorrected for the cell's charge, and a point charge's Sommerfeld factor at HSE06's harmonic mean mass. That analysis is by our own code. There is no spin–orbit coupling, dispersion term, vibrational entropy or narrowing of the gap by vibrations.", "lab_check": {"result": "This kind missed most of the marks that were set before it was compared with measurements. Only its levels passed. The figures are HSE06's, mostly for Si, Ge and GaN, and no gate oxide or silicon nitride was checked.", "levels": "Passed in HSE06 and DD-r²SCAN, and missed in the other two. 55 of 57 were found, and missed by 0.13 eV on average (10% of the gap), and by up to 0.67. DD-r²SCAN's missed by 0.13, HISS's by 0.18 and r²SCAN's by 0.28. Differences within a host missed by 0.14 eV, which is 90% of their mean size, though those over 0.2 eV had the right sign in 93% of pairs. The only three in oxides (Ga₂O₃ and ZnO) were all about 0.4 eV too shallow (34 to 71% of their depth). HSE06's gaps of GaN and AlN are 8% too narrow, and the other hybrids' 5 to 16% too wide. Oxides' gaps may be further off.", "relaxation_energies": "Missed. 20 were too large by 0.17 eV on average (53% of the measured mean), as an offset and not a factor, and the other hybrids' were larger still. In GaN about 0.07 eV of that comes from how the measured ones are defined. Changes within a host were good to 28%, and those over 0.1 eV had the right sign in 96% of pairs. Ten phonon energies were 37% too low, largely as they leave out the ions beyond the cell.", "light": "Missed. All 16 energies were too low, by 0.45 eV on average (17%; DD-r²SCAN's missed by 12% and HISS's by 11%) and by up to 1.3 in ZnO, though changes over 0.2 eV within a host all had the right sign. Ten widths in GaN were within 11% on average, but their order was unreliable.", "cross_sections": "Missed badly. 30 of 44 got a value. The 16 that release under three times their relaxation energy were off by a median factor of 10, and by up to 10⁵. The other 14 were off by a median factor of about 6,000, and by up to 10¹⁰ or more, nearly all too low, as were all 7 at attractive centres.", "barriers": "Missed. The cross-sections' own had a value for only 11, which missed by 0.02 eV on average, or as much as their size. Of the 16 classical barriers on the curves, 8 were under 0.1 eV, and the rest were 0.12 to 2.3 eV. So a high barrier or a small cross-section here doesn't show that the real capture is slow."}, "known_error": "A random sample, of 69 levels of 25 defects, was repeated in HSE06 in a cell about twice as large, at one k-point. In gaps over 2 eV the levels moved by 0.3% of the gap on average, the relaxation energies by 1.5% of their mean and the barriers by 5% of theirs. In narrower gaps those were 1.3%, 7% and 27%, the last mostly in a few cases. Cross-sections typically moved under twofold, but at worst by over 10⁵ (in Ge). By the later, fuller set of those repeats, about one in nine distances between the minima, and one in seven Huang–Rhys factors, moved by 10% or more. Searching 26 crossings in all coordinates changed their barriers by about 20% of their mean, and lowered 5 by over 0.1 eV. In a small cell, VASP's HSE06 repeated 172 sums of the two relaxation energies to 0.3% of their mean in the wider gaps, and to 0.5% in the narrower. In one more it ended in another electronic state, and was 55% higher. A barrier that rests on an extended curve is rough. Searching 61 defects again, with three times the random moves, found a lower state at 7 of their 183 stable charges (4%).", "definitions": "Q is the mass-weighted distance along the straight line from the higher charge's minimum (x = 0) to the lower's (x = 1). A charge's relaxation energy is its energy at the other's structure above its own minimum. Its phonon energy is from the cell's curvature along Q about that minimum, and its Huang–Rhys factor counts the phonons in its relaxation. A barrier on the curves is the least classical energy at which the two states meet, with the carrier at its band's edge. Tunnelling or a crossing off the line can make a real activation energy far lower, and a repulsive centre's field adds to it. Marcus's is (released − λ)²/4λ, for the mean relaxation energy λ, where the two are within twofold. A capture is inverted if it releases more than the final charge's relaxation energy. Light's energies are vertical ones, between the level and that band's edge. They're given where they lie in the gap and both charges keep the carrier on the defect, and don't show that it glows. A width is at half height, for a Gaussian. It takes one vibration along the line for all those in the cell, and so is narrower than they would give wherever soft and stiff ones both take part. A cross-section is for direct capture by many phonons alone, into one final structure, and is the coefficient over √(3kT/m), with the density-of-states mass. It leaves out capture through excited or hydrogen-like states, other vibrations, Auger capture and light, so a real one can be far larger. The carrier is taken to be in its band, though many oxides trap holes by themselves. A host's atom between the sites, with an empty site beside it, has sometimes just swung aside by about 1 Å, with its bonds whole. A small v is a vacancy.", "notes_with_values_in_HSE06_unless_they_name_another_method": ["In this host HSE06 traps a hole with no defect, about 0.24 eV from its band's edge. So a defect binds one only by as much as its level is deeper than that.", "Some of these results are doubtful; see the notes after them."], "band_gap_eV": {"HSE06": 4.21, "DD-r²SCAN": 5.54, "HISS": 5.39, "r²SCAN": 3.02}, "level_above_valence_band_eV": {"HSE06": 0.32, "DD-r²SCAN": 1.1, "HISS": 0.93, "r²SCAN": -0.33}, "distance_between_the_minima_u½Å": {"HSE06": 2.54, "DD-r²SCAN": 2.7, "HISS": 2.79, "r²SCAN": 1.14}, "longest_move_of_an_atom_Å": {"HSE06": 0.17, "DD-r²SCAN": 0.19, "HISS": 0.19, "r²SCAN": 0.1}, "part_of_each_relaxation_energy_from_ions_beyond_the_cell_eV": 0.3, "states": [{"charge": 2, "net_spin_μB": 2, "structure_in_HSE06": "One Zn lies on a 4-fold site of Ga, with 4 O at 1.86 to 1.98 Å. One Sn lies on a 6-fold site of Ga, with 6 O at 1.97 to 2.11 Å. Those two atoms are 3.40 Å apart.", "relaxation_is_a_rough_one_from_an_extended_curve_in": "HSE06 and r²SCAN", "relaxation_energy_eV": {"HSE06": 0.98, "DD-r²SCAN": 1.21, "HISS": 1.3, "r²SCAN": 0.38}, "phonon_energy_meV": {"HSE06": 31, "DD-r²SCAN": 32, "HISS": 32, "r²SCAN": 21}, "Huang_Rhys_factor": {"HSE06": 26.0, "DD-r²SCAN": 32.0, "HISS": 35.0, "r²SCAN": 7.5}}, {"charge": 1, "net_spin_μB": 1, "structure_in_HSE06": "One Zn lies on a 4-fold site of Ga, with 4 O at 1.86 to 2.04 Å. One Sn lies on a 6-fold site of Ga, with 6 O at 1.96 to 2.11 Å. Those two atoms are 3.46 Å apart.", "relaxation_energy_eV": {"HSE06": 1.14, "DD-r²SCAN": 1.35, "HISS": 1.43, "r²SCAN": 0.45}, "phonon_energy_meV": {"HSE06": 37, "DD-r²SCAN": 37, "HISS": 38, "r²SCAN": 30}, "Huang_Rhys_factor": {"HSE06": 27.0, "DD-r²SCAN": 32.0, "HISS": 34.0, "r²SCAN": 8.9}}], "electron_capture": {"reaction": "Sn_Ga–Zn_Ga(+2) + e⁻ → Sn_Ga–Zn_Ga(+1)", "centre": "attractive", "energy_released_eV": {"HSE06": 3.89, "DD-r²SCAN": 4.44, "HISS": 4.46, "r²SCAN": 3.35}, "barrier_rests_on_an_extended_curve_in": "HSE06, DD-r²SCAN, HISS and r²SCAN", "barrier_on_the_curves_eV": {"HSE06": "1.5 to 2.4, by where the extension begins", "r²SCAN": "over 2.5"}, "Marcus's_barrier_eV": {"HSE06": 1.89, "DD-r²SCAN": 1.94, "HISS": 1.75, "r²SCAN": "over 2.5"}, "emitted_light_eV": {"HSE06": 2.75, "DD-r²SCAN": 3.09, "HISS": 3.03, "r²SCAN": 2.9}, "its_width_at_0_K_eV": {"DD-r²SCAN": 0.56, "HISS": 0.58, "r²SCAN": 0.42}, "doubts_on_the_cross_section": "The coupling along the line is very weak, as it is where symmetry forbids it, so other vibrations, or a band just past the edge, may carry the capture. The coupling was taken at a minimum beyond the stretch over which the curves follow one orbital, so it may be another orbital's. An attractive centre often captures much faster through its hydrogen-like states.", "direct_multiphonon_cross_section_at_300_K_cm²": {"DD-r²SCAN": "under 1e-24", "HISS": "under 1e-24", "r²SCAN": "under 1e-24"}, "in_HSE06": {"coupling_eV_per_u½Å": 0.0023, "coupling_taken_at": "Sn_Ga–Zn_Ga(+2)", "Sommerfeld_factor_at_300_K": 15.0}}, "hole_capture": {"reaction": "Sn_Ga–Zn_Ga(+1) + h⁺ → Sn_Ga–Zn_Ga(+2)", "centre": "repulsive", "energy_released_eV": {"HSE06": 0.32, "DD-r²SCAN": 1.1, "HISS": 0.93, "r²SCAN": -0.33}, "barrier_on_the_curves_eV": {"DD-r²SCAN": 0.0, "HISS": 0.03}, "Marcus's_barrier_eV": {"HSE06": 0.13, "DD-r²SCAN": 0.01, "HISS": 0.04, "r²SCAN": 0.33}, "absorbed_light_that_frees_the_carrier_eV": {"HSE06": 1.46, "DD-r²SCAN": 2.45, "HISS": 2.36, "r²SCAN": 0.12}, "doubts_on_the_cross_section": "The coupling was taken at a minimum beyond the stretch over which the curves follow one orbital, so it may be another orbital's. A point charge overstates the repulsion of so heavy or weakly screened a carrier.", "direct_multiphonon_cross_section_at_300_K_cm²": {"HSE06": 6.2e-22, "DD-r²SCAN": 9.1e-20, "HISS": 3.2e-20}, "its_range_among_the_hybrids_in_decades": 2.2, "in_HSE06": {"coupling_eV_per_u½Å": 0.015, "coupling_taken_at": "Sn_Ga–Zn_Ga(+2)", "Sommerfeld_factor_at_300_K": 1.4e-05, "coefficient_at_300_K_cm³_per_s": 3.7e-15, "cross_section_cm²": {"150 K": 2.9e-24, "450 K": 8.8e-21}, "its_activation_energy_near_300_K_eV": 0.19}}, "agreement_between_methods": {"the_level_lies": {"in the gap's lower half": "HSE06, DD-r²SCAN and HISS", "outside the gap": "r²SCAN"}, "the_lower_barrier_on_the_curves_is": {"the hole's": "DD-r²SCAN, HISS and r²SCAN"}, "the_electron's_capture_is": {"inverted": "HSE06, DD-r²SCAN, HISS and r²SCAN"}, "the_hole's_capture_is": {"not inverted": "HSE06, DD-r²SCAN, HISS and r²SCAN"}, "range_of_λ_among_the_hybrids_as_percent_of_its_mean": 25}, "atoms_in_HSE06": {"orbital_that_takes_the_carrier": "By Löwdin's projections at x = 0.5 and one k-point, which can make like atoms differ, it has 70% on O3 (mostly p), and 3% on the half of the atoms that is furthest from the defect.", "bonds_and_near_distances_that_change_most_Å_from_+2_to_+1": ["O3–Ga1 2.069 → 1.894", "Ga2–O3 2.043 → 1.885", "Ga1–O13 1.970 → 2.079", "Ga2–O14 1.971 → 2.077", "O11–Ga4 2.156 → 2.060", "O12–Ga3 2.127 → 2.047"], "columns": "atom | place at x = 0, in Å from the defect's middle | move to x = 1, in Å | moments at x = 0 and 1, in μB | Bader charges likewise", "nearest_atoms": ["Zn1 | -1.50 -0.76 -0.25 | -0.06 0.01 -0.16 | 0.04 0.01 | 1.38 1.36", "Sn1 | 1.50 0.76 0.25 | -0.01 -0.01 0.00 | 0.00 0.00 | 2.62 2.61", "O1 | -2.84 -0.78 1.04 | 0.02 0.00 -0.03 | 0.01 0.00 | -1.32 -1.33", "O2 | -0.44 0.81 -0.12 | -0.01 -0.01 0.03 | 0.01 0.00 | -1.32 -1.32", "O3 | -1.77 -0.80 -2.17 | -0.10 0.01 -0.08 | 0.82 0.01 | -0.77 -1.32", "O4 | -0.40 -2.37 0.09 | 0.00 0.02 -0.02 | 0.67 0.70 | -0.88 -0.86", "O5 | 1.87 2.33 -0.96 | 0.01 0.00 0.00 | 0.00 0.00 | -1.33 -1.33", "O6 | 1.82 -0.86 -0.94 | 0.01 0.00 0.00 | 0.01 0.01 | -1.33 -1.33", "O7 | 3.45 0.74 0.92 | -0.01 0.00 0.00 | 0.00 0.00 | -1.34 -1.34", "O8 | 1.35 2.28 1.68 | 0.00 0.00 0.00 | 0.00 0.00 | -1.34 -1.34", "O9 | 1.38 -0.80 1.66 | 0.00 0.00 0.01 | 0.00 0.00 | -1.34 -1.34", "O10 | -0.93 -2.30 2.43 | 0.00 0.00 0.02 | 0.24 0.19 | -1.20 -1.23", "Ga1 | -1.48 0.83 -3.41 | -0.03 -0.09 0.10 | 0.01 0.00 | 2.05 2.05", "Ga2 | -1.49 -2.38 -3.43 | -0.03 0.09 0.10 | 0.01 0.00 | 2.06 2.05", "O11 | -3.37 0.71 -3.97 | -0.03 0.04 -0.05 | 0.01 0.00 | -1.34 -1.34", "O12 | -3.38 -2.28 -3.96 | -0.03 -0.04 -0.05 | 0.01 0.00 | -1.34 -1.34", "O13 | -1.33 2.27 -4.75 | 0.00 -0.01 0.03 | 0.00 0.00 | -1.35 -1.34", "O14 | -1.34 -3.83 -4.75 | 0.00 0.01 0.03 | 0.00 0.00 | -1.34 -1.34", "Ga3 | -3.24 -3.83 -5.42 | 0.01 0.02 0.02 | 0.00 0.00 | 2.05 2.05", "Ga4 | -3.22 2.28 -5.43 | 0.01 -0.02 0.02 | 0.00 0.00 | 2.05 2.05"]}, "curves_in_HSE06": {"columns": "x | Q in u½Å | the cell's energy in eV above its own minimum, of Sn_Ga–Zn_Ga(+2) | of Sn_Ga–Zn_Ga(+1). Brackets mark a point that the curve leaves out, as one charge's electrons are changing their state there or before it, and a dash one that wasn't obtained.", "points": ["-1.91 | -4.85 | 2.592 | –", "-1.39 | -3.54 | 1.394 | –", "-0.91 | -2.30 | 0.596 | –", "-0.44 | -1.11 | 0.141 | (1.269)", "0.00 | 0.00 | 0.000 | (0.844)", "0.25 | 0.63 | 0.046 | 0.521", "0.50 | 1.27 | 0.181 | 0.243", "0.75 | 1.90 | 0.390 | 0.063", "1.00 | 2.54 | (0.617) | 0.000", "1.38 | 3.49 | (0.843) | 0.155", "1.73 | 4.40 | – | 0.617", "2.09 | 5.30 | – | 1.417", "2.45 | 6.21 | – | 2.619"]}, "host_crystal": {"primitive_cell_Å": ["0.0000 3.0398 0.0000", "-1.3888 0.0000 5.6410", "6.1283 -1.5199 0.0022"], "supercell_matrix": [[-2, -2, -1], [-4, 1, 0], [1, -1, -2]], "nearest_image_Å": 12.6, "means_over_directions_in_r²SCAN": {"optical_permittivity": 3.78, "static_permittivity": 11.0, "mean_longitudinal_optical_phonon_meV": 80}, "masses_of_one_band_and_valley_in_HSE06": {"electron": {"density_of_states": 0.27, "harmonic_mean": 0.27}, "hole": {"density_of_states": 3.7, "harmonic_mean": 3.6}}}, "notes_on_the_results": {"notes_with_values_in_HSE06_unless_they_name_another_method": ["In the search for starts this pair at +2 lay above its separated parts at every Fermi level, so there it isn't bound, and would last only while they can't move.", "In HSE06 the range of the electron's barrier includes an extension from a point at which two orbitals seem to mix, which tends to be too high.", "In HSE06 the carrier changes its orbital on the defect between the minima. The curves keep to one orbital, so barriers beyond that change are less sure.", "In r²SCAN the level lies outside the gap, so one of the two charges would give up its carrier to a band."]}, "run_times": ["HSE06 relaxation and search for lower electronic states in our DFT code, 3 runs (170 atoms): 33 to 44 s each on one H100.", "HSE06 in our DFT code: both charges' relaxations, the points of both curves, and the searches for lower electronic states (170 atoms): 260 s on one H100.", "HSE06 relaxation of the perfect supercell, and band edges in the primitive cell, in our DFT code (170 atoms): 19 s on one H200.", "HSE06 electron–phonon couplings with the band edges in our DFT code (170 atoms): 274 s on one H100.", "DD-r²SCAN in our DFT code: both charges' relaxations, the points of both curves, and the searches for lower electronic states (170 atoms): 392 s on one H100.", "DD-r²SCAN relaxation of the perfect supercell, and band edges in the primitive cell, in our DFT code (170 atoms): 17 s on one H200.", "HISS in our DFT code: both charges' relaxations, the points of both curves, and the searches for lower electronic states (170 atoms): 312 s on one H100.", "HISS relaxation of the perfect supercell, and band edges in the primitive cell, in our DFT code (170 atoms): 51 s on one H200.", "r²SCAN in our DFT code: both charges' relaxations, the points of both curves, and the searches for lower electronic states (170 atoms): 1,352 s on 32 vCPUs (Intel Xeon 6975P-C).", "r²SCAN relaxation of the perfect supercell, and band edges in the primitive cell, in our DFT code (170 atoms): 20 s on 32 vCPUs (AMD EPYC)."]}